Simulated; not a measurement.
{"formula": "Hf2ZrNi4Bi4", "space_group": "I-42m", "property": "spin–orbit splittings at the band edges", "method": {"name": "r²SCAN with spin–orbit coupling", "program": "dft", "known_error": "In our tests on 11 semiconductors with no atom heavier than tellurium, r²SCAN's split-off energies were typically 5% under the measured ones (in Carrier and Wei, arXiv:cond-mat/0403409), while its gaps are usually too narrow, and its spin splittings have had only one test against measurement (Sakano et al., arXiv:1205.3005)."}, "notes": ["The bands, and so the gap, were made self-consistent with spin–orbit coupling, with no atom moved.", "Coordinates of k are in the reciprocal axes of the conventional cell."], "caution": "Some of these results are doubtful; see the notes after them.", "values": {"r²SCAN_gap_without_the_coupling_eV": 0.64, "r²SCAN_gap_with_the_coupling_eV": 0.59, "valence_top_at": "near k = (0.52, 0.48, 0)", "conduction_bottom_at": "zone-boundary point k = (0, 0, 1)", "valence_spin_splitting_meV": 31, "valence_spin_splitting_coefficient_α_eV_Å": 0.52, "conduction_spin_splitting_meV": 0, "conduction_spin_splitting_coefficient_α_eV_Å": "under 0.05"}, "structure": {"cell": {"a": 6.191, "c": 12.17}, "sites": [["Hf", "4d", 0, 0.5, 0.25], ["Zr", "2a", 0, 0, 0], ["Ni", "8i", 0.2347, 0.2347, 0.1311], ["Bi", "4c", 0, 0.5, 0], ["Bi", "4e", 0, 0, 0.2686]], "relaxed_in": "r²SCAN", "starting_structure": "a calculated one from the Open Quantum Materials Database"}, "ground_state": {"method": "r²SCAN", "program": "dft", "energy_above_hull_meV_per_atom": 0, "magnetic_order": "none"}, "notes_on_the_results": {"notes": ["In so narrow a gap the coupling may have inverted the bands, which this calculation doesn't check.", "Without the coupling, neither edge is a threefold level that lies clear of the other bands, so no split-off energy is given.", "Spins at the valence edge: the band's two branches lie 31 meV apart. The edge lies 0.030 Å⁻¹ from the zone-boundary point k = (0.5, 0.5, 0), where time reversal makes them meet, and 8.2 meV higher than the band there. Near that point they part by 2αk, with a linear coefficient α of 0.52 eV Å along [1 −1 0] and next to nothing across it. The spins keep mostly to one axis, along [1 1 0]. Their component along it makes up 99% of their squared length, with each direction of k weighted by its splitting squared. The points that are equivalent to it, or nearly, have other axes, and over them all the share is 50%. Rashba's pattern makes up 42% of the spins' squared length, with the same weights.", "Spins at the conduction edge: the band's two branches lie within 1 meV of each other. Near the zone-boundary point k = (0, 0, 1) they have no splitting that is linear in k, or one with a coefficient under 0.05 eV Å. The fit gives about 0.045, which is too small to be resolved here.", "The remaining notes are on the crystal's structure and ground state.", "Spin–orbit coupling narrows the gap in r²SCAN little, if at all. In our tests on such compounds of Pb, Bi or Po, that gap was typically 20 to 30% narrower than HSE06's, which may itself be too wide."]}, "run_times": {"this_property": ["r²SCAN+SOC single point with band energies (11 atoms, 75 k-points, with a search for the band edges over many further k-points): 53 s on 16 vCPUs (AMD EPYC)."]}}